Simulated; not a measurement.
{"material": "perovskite SrTiO₃ with 1 Y for Ti and 1 Nb for Ti in 4 formula units, in the lowest arrangement found, stress-free", "wanted": "its permittivity, soft modes and gap, as a capacitor's dielectric", "series": ["perovskite SrTiO₃ with n times 1 Y for Ti and 1 Nb for Ti, in the lowest arrangement found, stress-free: the share changes", "perovskite SrTiO₃ with 1 M for Ti and 1 Nb for Ti in 4 formula units, in the lowest arrangement found, stress-free: M changes", "perovskite SrTiO₃ with 1 Y for Ti and 1 M for Ti in 4 formula units, in the lowest arrangement found, stress-free: M changes", "perovskite SrTiO₃ with 1 Y for Ti in 4 formula units, made neutral, in the lowest arrangement found, stress-free: what makes it neutral changes"], "method": "Plane-wave PAW DFT in VASP 6.6.1 (a patched build, r10), at 0 K and without spin, in a neutral periodic cell, Sr₄Ti₂YNbO₁₂. It has a cutoff of 600 eV, mostly the GW potentials, a correction for Pulay stress, and 16 k-points, moved a quarter of a step off Γ. The learned potential PET-MAD relaxed all 3 distinct arrangements of the added and missing atoms. It then searched for distortions from 40 shaken starts, and PBEsol relaxed its lowest 3 minima and went on from the lowest. As the cell repeats, its added Y and Nb atoms form endless sheets of sites under 4 Å apart. Each functional relaxed the atoms and the lattice itself, and went on downhill wherever a vibration at Γ was unstable, alone or with a strain, whose stiffness was taken from the learned potential. So only distortions with this cell's period were tried. Force constants are by central differences: along all 57 directions in PBEsol, and along the soft and polar ones (13 in r²SCAN+rVV10 and 13 in the LDA) in the others, with PBEsol's between the rest. Optical permittivities and Born charges are by perturbation theory, which VASP doesn't have for meta-GGAs. So each permittivity that is labelled r²SCAN+rVV10 has that functional's structure and forces, but PBEsol's optical part and Born charges on that structure. For fields of 1 MV/cm, the atoms are relaxed at fixed strain under the field's forces on their zero-field Born charges, with the symmetry that the field leaves. Gaps are on a finer mesh through Γ. A hybrid's is for the r²SCAN+rVV10 structure, as PBEsol's gap there plus the hybrid's change from it on a coarse mesh. The dielectric-dependent hybrid is PBE0 with its share of exact exchange set to 1 over PBEsol's mean optical permittivity there.", "definitions": "Permittivities are relative and at fixed strain, for one domain with classical ions at 0 K, and have no part from moving walls, hopping defects or carriers. a, b and c are the conventional axes of the ideal perovskite structure, as this cell deforms them. Where it shears them, values along a, b and c are along the three perpendicular directions that lie nearest to them. A mean is a third of the trace. A numerical range is for every force constant being 0.1 eV/Å² stiffer or softer, and a permittivity is given as over a value where a direction that carries a dipole is too flat to resolve. The permittivity between two fields is the change in electric displacement over the change in field, each applied to the relaxed cell. An axis's soft mode is the lowest transverse vibration that gives at least a tenth of the ions' permittivity along it, or else the one that gives most. Where several give about a tenth, a slight change in the forces can change which that is. A negative frequency is an imaginary one. A polar distortion is one that allows a polarisation which the ions on their ideal sites wouldn't, and may be only a dopant's off-centring. Shifts are from the nearest ideal sites, less the anions' mean shift. Their polarisation has no part from the electrons, and includes that of the atoms that move around a dopant or vacancy, which isn't ferroelectricity. Space groups hold within 0.012 Å, and coordinations are Hoppe's effective ones. A cell's framework is the bonds of the cations on Ti's sites, up to 1.3 times each one's mean length. The cell counts as its phase while it keeps most of the ideal framework's bonds, gains few others, and keeps roughly its shape, so it may be tilted, distorted, or rebuilt around a dopant.", "known_errors": ["Against measurements, where the first method is judged by marks that were set beforehand. In these checks alone, a cell with any polar distortion counts as having a 1/ε of 0, since none of the measured crystals is ferroelectric.", "1/ε of titanates and KTaO₃ at room temperature, in r²SCAN+rVV10, PBEsol and the LDA: 5 values are off by a mean 46%, 61% and 32%, or with signs −43%, −61% and −12% (mark 20%). That misses. Scored again afterwards, with each polar cell's own permittivity: 5 values are off by a mean 36%, 42% and 32%, or with signs −33%, −41% and −12%.", "1/ε of rutile, titanates and BaZrO₃ under 50 K, in r²SCAN+rVV10, PBEsol and the LDA: 6 values are off by a mean 32%, 49% and 31%, or with signs −27%, −49% and −2.7% (mark 20%). That misses.", "1/ε between undoped oxides or their axes, in r²SCAN+rVV10, PBEsol and the LDA: 20 changes are off by 23%, 24% and 26% of their mean size (mark 50%); the sign is right in 20, 20 and 20 of 20 (mark 80%). That passes. Scored again afterwards, with each polar cell's own permittivity: 20 changes are off by 24%, 26% and 26% of their mean size; the sign is right in 20, 19 and 20 of 20.", "1/ε with doping or alloying, in rutile, perovskites and MgO, where Al in rutile has only a sign, in r²SCAN+rVV10, PBEsol and the LDA: 7 changes are off by 132%, 122% and 136% of their mean size (mark 50%); the sign is right in 8, 5 and 7 of 10 (mark 80%). That misses. Scored again afterwards, with each polar cell's own permittivity: 7 changes are off by 62%, 72% and 63% of their mean size; the sign is right in 8, 6 and 7 of 10.", "Whether a crystal, alloy or strained film is ferroelectric when cold, in r²SCAN+rVV10, PBEsol and the LDA: it's right in 17, 15 and 17 of 19 (mark 80%). That passes.", "SrTiO₃'s permittivity between ±1 MV/cm at room temperature, from a fit that is probably extrapolated, and which of two directions in rutile a field lowers more, in r²SCAN+rVV10, PBEsol and the LDA: 1 value is off by 39%, 54% and 17%, or with signs 39%, 54% and 17% (mark 30%); the sign is right in 1, 1 and 1 of 1 (mark 100%). That misses.", "Undoped oxides' soft modes at room temperature, in r²SCAN+rVV10, PBEsol and the LDA: 11 values are off by a mean 17%, 27% and 15%, or with signs −14%, −27% and −9% (mark 15%). That misses.", "Undoped oxides' lattice constants at room temperature, in r²SCAN+rVV10, PBEsol and the LDA: 12 values are off by a mean 0.2%, 0.3% and 1.2%, or with signs −0.2%, −0.3% and −1.2% (mark 0.5%). That passes.", "Undoped oxides' optical permittivity, which for the first method is PBEsol's on its structure, in r²SCAN+rVV10, PBEsol and the LDA: 7 values are off by a mean 15%, 16% and 15%, or with signs 15%, 16% and 15% (mark 10%). That misses.", "Undoped oxides' gaps, mostly optical ones, in HSE06, the dielectric-dependent hybrid, r²SCAN+rVV10, PBEsol and the LDA: 18 values are off by a mean 8%, 6%, 29%, 42% and 40%, or with signs −2.6%, 3.0%, −29%, −42% and −40% (mark 10%); 11 changes are off by 38%, 20%, 38%, 48% and 43% of their mean size (mark 50%); the sign is right in 10, 11, 10, 9 and 10 of 11 (mark 80%). That passes.", "Undoped SrTiO₃ is slightly ferroelectric here in r²SCAN+rVV10 and PBEsol, but not in the LDA, so a change that undoes this can raise its permittivity. The real crystal isn't polar even when cold, because of its ions' quantum motion, which is left out here.", "A ferroelectric cell's permittivity is that of one frozen domain. So a dopant or strain that makes it more polar can lower it here, and yet raise it at room temperature, by bringing the Curie point nearer. No such permittivity has a check against measurements.", "A finer k-mesh moved a soft mode's force constant by up to 0.1 eV/Å² in rutile, anatase and SrTiO₃, which is about 3% of a permittivity of 100, and 30% of one of 1,000. Equivalent axes can differ by as much. Four cases were repeated whole on finer meshes, which moved their gaps by under 1%.", "In the first 63 repeats in Quantum ESPRESSO, with other potentials, PBEsol's 1/ε differed by a median 3%. Soft crystals differed more: KTaO₃'s permittivity was about 330 here and 2,500 there, and BaO's 109 and 75.", "A doped cell is one arrangement, and not an average over them. So the arrangement, and the cell's shape, can decide the sign of a change, and of a trend with the share.", "The learned potential slightly favours polar forms. Of the first 135 cells that were searched again from another seed, two ended lower, by 1 and 4 meV per formula unit. "], "doubts": ["Some of these results are doubtful; see the notes after them."], "static_permittivity_along_a_b_c": {"r²SCAN+rVV10": [36.9, 37.1, 43.8], "PBEsol": [37.6, 36.2, 47.6], "LDA": [40.1, 38.9, 59.0]}, "mean_static_permittivity": {"r²SCAN+rVV10": 39.3, "PBEsol": 40.5, "LDA": 46.0}, "principal_static_permittivities": {"r²SCAN+rVV10": [32.1, 40.5, 45.2], "PBEsol": [31.6, 39.1, 50.8], "LDA": [33.5, 43.1, 61.5]}, "optical_permittivity_along_a_b_c": {"PBEsol on the r²SCAN+rVV10 structure": [5.05, 5.06, 5.07], "PBEsol": [5.03, 5.04, 5.04], "LDA": [5.13, 5.14, 5.17]}, "along c (the most polarisable axis in PBEsol)": {"static_permittivity's_numerical_range": {"r²SCAN+rVV10": [41.3, 47.8], "PBEsol": [43.6, 54.7], "LDA": [54.1, 67.1]}, "permittivity_between_fields_of_±1_MV_per_cm": {"r²SCAN+rVV10": 46.2, "PBEsol": 49.2, "LDA": 163}, "polarisation_gained_in_each_field_uC_per_cm2": {"r²SCAN+rVV10": [3.5, 4.5], "PBEsol": [3.84, 4.7], "LDA": [4.62, 24.08]}, "energy_stored_in_each_field_J_per_cm3": {"r²SCAN+rVV10": [1.7, 2.41], "PBEsol": [1.87, 2.45], "LDA": [2.25, 14.7]}}, "soft_mode_along_a_b_c_per_cm": {"r²SCAN+rVV10": [231, 92, 72], "PBEsol": [56, 241, 56], "LDA": [55, 89, 70]}, "its_share_of_the_ions'_permittivity": {"r²SCAN+rVV10": [0.2, 0.15, 0.16], "PBEsol": [0.12, 0.14, 0.17], "LDA": [0.12, 0.13, 0.22]}, "the_cell's_lowest_and_highest_optical_vibration_per_cm": {"PBEsol": [56, 803]}, "gap_eV": {"r²SCAN+rVV10": 3.1, "PBEsol": 2.77, "LDA": 2.57, "HSE06": 4.27, "dielectric-dependent hybrid": 4.54}, "dielectric-dependent_hybrid's_share_of_exact_exchange": 0.198, "space_group": {"r²SCAN+rVV10": "P1, with a polar distortion", "PBEsol": "P1, with a polar distortion", "LDA": "P1, with a polar distortion"}, "a_b_c_A": {"r²SCAN+rVV10": [4.008, 4.018, 4.038], "PBEsol": [4.005, 4.016, 4.022], "LDA": [3.958, 3.974, 3.985]}, "angles_deg": {"r²SCAN+rVV10": [90.0, 89.8, 90.0], "PBEsol": [90.0, 89.9, 90.1], "LDA": [90.0, 89.8, 90.0]}, "volume_per_formula_unit_A3": {"r²SCAN+rVV10": 65.02, "PBEsol": 64.68, "LDA": 62.67}, "mean_polar_shift_of_Ti_along_a_b_c_A": {"r²SCAN+rVV10": [-0.12, 0.129, 0.074], "PBEsol": [-0.131, 0.142, 0.083], "LDA": [-0.111, 0.125, 0.063]}, "polarisation_of_the_ions'_shifts_by_formal_charges_uC_per_cm2": {"r²SCAN+rVV10": 20.2, "PBEsol": 23.3, "LDA": 20.1}, "mean_angle_at_the_anions_that_join_octahedra_deg": {"r²SCAN+rVV10": 160.8, "PBEsol": 159.7, "LDA": 159.7}, "what_explains_them_in_r²SCAN+rVV10": {"by_element": {"Sr": {"mean_bond_A": 2.703, "shortest_bond_A": 2.495, "coordination": 9.1, "largest_shift_A": 0.23, "mean_PBEsol_born_charge_along_a_b_c_e": [2.51, 2.53, 2.58]}, "Ti": {"mean_bond_A": 1.934, "shortest_bond_A": 1.862, "coordination": 5.1, "largest_shift_A": 0.2, "mean_PBEsol_born_charge_along_a_b_c_e": [5.84, 5.83, 5.71]}, "Y": {"mean_bond_A": 2.203, "shortest_bond_A": 2.187, "coordination": 6.0, "largest_shift_A": 0.06, "mean_PBEsol_born_charge_along_a_b_c_e": [4.66, 4.67, 4.83]}, "Nb": {"mean_bond_A": 1.972, "shortest_bond_A": 1.944, "coordination": 5.7, "largest_shift_A": 0.12, "mean_PBEsol_born_charge_along_a_b_c_e": [6.79, 6.83, 6.98]}, "O": {"largest_shift_A": 0.58, "mean_PBEsol_born_charge_along_a_b_c_e": [-2.76, -2.77, -2.8]}}, "framework's_bonds": {"ideal": 24, "lost": 0, "new": 0}, "valence_edge": {"over_the_mean_potential_at_the_oxygen_cores_eV": 121.82, "elements'_shares": {"O": 0.92, "Y": 0.05}}, "conduction_edge": {"over_the_mean_potential_at_the_oxygen_cores_eV": 124.91, "elements'_shares": {"Ti": 0.87, "O": 0.1}}}, "changes": {"from": "perovskite SrTiO₃, stress-free", "1000 over the mean static permittivity": {"r²SCAN+rVV10": 24.0, "PBEsol": 21.6, "LDA": 20.2, "methods_agree_on_the_sign": "yes"}, "the permittivity between fields of ±1 MV/cm along the most polarisable axis": {"r²SCAN+rVV10": -192.8, "PBEsol": -217.8, "LDA": -32.0, "methods_agree_on_the_sign": "yes"}, "the gap, in eV": {"r²SCAN+rVV10": 0.72, "PBEsol": 0.65, "LDA": 0.59, "HSE06": 0.78, "dielectric-dependent hybrid": 1.12, "methods_agree_on_the_sign": "yes"}}, "r²SCAN+rVV10_structure": {"cell_A": [[4.006, 4.016, 0.006], [4.009, -4.019, 0.005], [-0.011, 0.0, -8.075]], "fractional_positions": {"Sr": "0.0008 0.9783 0.5112; 0.0043 0.9883 0.9789; 0.5027 0.4814 0.5132; 0.4937 0.5011 0.9786", "Ti": "0.9993 0.4742 0.7504; 0.5028 0.9801 0.7380", "Y": "0.9984 0.4981 0.2499", "Nb": "0.4988 0.0000 0.2391", "O": "0.9576 0.5119 0.5211; 0.0417 0.5271 0.9814; 0.2509 0.2558 0.7389; 0.5408 0.0186 0.5086; 0.2024 0.1733 0.2717; 0.4628 0.9917 0.9997; 0.2573 0.7623 0.7286; 0.3273 0.7080 0.2792; 0.7543 0.2518 0.7754; 0.7409 0.7579 0.7663; 0.6638 0.3050 0.2326; 0.7994 0.8354 0.2373"}}, "notes_on_the_results": {"doubts": ["In the LDA a field of 1 MV/cm polarises it over 50% more than its static permittivity would, so it's probably driven into or near another form, and may not come back.", "In r²SCAN+rVV10, PBEsol and the LDA the cell is polar, so its permittivity may be a frozen ferroelectric's, and far from that at room temperature."]}, "run_times": ["a search with the learned potential PET-MAD (20 atoms): 103 s on 16 vCPUs (Intel Xeon).", "PBEsol relaxation in VASP, 5 runs (20 atoms): 225 to 1,229 s each on 16 vCPUs (AMD EPYC, Intel Xeon).", "PBEsol forces on displaced atoms in VASP, 7 runs (20 atoms): 801 to 1,261 s each on 16 vCPUs (AMD EPYC, Intel Xeon).", "r²SCAN+rVV10 relaxation in VASP (20 atoms): 948 s on 16 vCPUs (AMD EPYC).", "PBEsol permittivity and Born charges by perturbation theory in VASP, 2 runs (20 atoms): 688 to 893 s each on 16 vCPUs (AMD EPYC, Intel Xeon).", "r²SCAN+rVV10 forces on displaced atoms in VASP, 5 runs (20 atoms): 717 to 1,270 s each on 16 vCPUs (AMD EPYC).", "r²SCAN+rVV10 relaxation under constant forces in VASP, 4 runs (20 atoms): 611 to 1,228 s each on 16 vCPUs (AMD EPYC).", "r²SCAN+rVV10 levels on a fine mesh in VASP (20 atoms): 362 s on 16 vCPUs (AMD EPYC).", "PBEsol relaxation under constant forces in VASP, 2 runs (20 atoms): 335 to 339 s each on 16 vCPUs (AMD EPYC).", "PBEsol levels on a fine mesh in VASP, 2 runs (20 atoms): 193 to 248 s each on 16 vCPUs (AMD EPYC, Intel Xeon).", "LDA relaxation in VASP (20 atoms): 364 s on 16 vCPUs (AMD EPYC).", "LDA forces on displaced atoms in VASP, 3 runs (20 atoms): 226 to 745 s each on 16 vCPUs (AMD EPYC).", "LDA permittivity and Born charges by perturbation theory in VASP (20 atoms): 829 s on 16 vCPUs (AMD EPYC).", "LDA relaxation under constant forces in VASP, 2 runs (20 atoms): 231 to 636 s each on 16 vCPUs (AMD EPYC, Intel Xeon).", "LDA levels on a fine mesh in VASP (20 atoms): 228 s on 16 vCPUs (AMD EPYC).", "HSE06 single point in VASP (20 atoms): 516 s on 32 vCPUs (Intel Xeon).", "dielectric-dependent hybrid single point in VASP (20 atoms): 442 s on 32 vCPUs (AMD EPYC)."]}